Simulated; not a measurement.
{"formula": "Ba8AuP5", "space_group": "I-4", "property": "band gap under pressure", "method": {"name": "r²SCAN+rVV10, from cells of slightly less and more volume with the shape and atoms relaxed, at 0 K", "program": "dft", "known_error": "In our tests of r²SCAN on nine mostly stiff crystals without moments, the gap's dE/d ln V was on average 1.0 eV from the measured one and its dE/dP 7 meV per GPa, though a soft crystal's error per GPa can be many times that."}, "notes": ["The slopes leave out spin–orbit coupling, which can change them.", "The remaining notes are on the crystal's structure and ground state.", "The gap in r²SCAN+rVV10 is typically 20 to 30% too narrow, by our tests.", "With spin–orbit coupling a gap in r²SCAN+rVV10 is usually too narrow, so it needn't be nearer the real one than the gap without."], "caution": "Some of these results are doubtful; see the notes after them.", "values": {"gap_slope_with_pressure_meV_per_GPa": -23.4, "gap_slope_with_log_volume_eV": 0.82, "least_direct_gap_slope_with_log_volume_eV": 0.53, "hydrostatic_bulk_modulus_GPa": 34.9}, "structure": {"cell": {"a": 9.784, "c": 9.695}, "sites": [["Ba", "8g", 0.0666, 0.1879, 0.3138], ["Ba", "8g", 0.0791, 0.3327, 0.9425], ["Au", "2a", 0, 0, 0], ["P", "2c", 0, 0.5, 0.25], ["P", "8g", 0.1307, 0.2548, 0.6254]], "relaxed_in": "r²SCAN+rVV10", "starting_structure": "a calculated one from the Alexandria database"}, "ground_state": {"method": "r²SCAN+rVV10", "program": "dft", "energy_above_hull_meV_per_atom": 0, "band_gap_eV": 1.13, "band_gap_with_spin_orbit_eV": 0.93, "magnetic_order": "none"}, "notes_on_the_results": {"notes": ["With 2% less and more volume (steps of 0.02 in ln V), and the shape and atoms relaxed, the pressure changes by +0.73 and −0.67 GPa, which is a bulk modulus of 34.9 GPa. Each 1% of volume changes a by 0.34% and c by 0.32%.", "The r²SCAN+rVV10 gap changes by −16 meV when squeezed and by +16 meV when stretched, so dE/d ln V is 0.82 eV and dE/dP is −23.4 meV per GPa.", "The least direct gap changes by −11 meV when squeezed and by +10 meV when stretched, so its dE/d ln V is 0.53 eV and its dE/dP is −15.3 meV per GPa.", "A slope of under 1 eV in the volume is within the method's error, so even its sign is unsure."]}, "run_times": {"this_property": ["r²SCAN+rVV10 relaxation in a fixed cell, 5 runs (14 atoms, 96 k-points): from 9 s (2 steps) to 12 s (3 steps) on 16 vCPUs, summing to 51 s.", "r²SCAN+rVV10 single point with band energies, 3 runs (14 atoms, 3×3×3 k-mesh): from 5 s (bands at 36 k-points) to 15 s (bands at 35 k-points) on 16 vCPUs, summing to 27 s.", "Together these used 21 vCPU-minutes."]}}